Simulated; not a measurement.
{"material": "amorphous SiO₂/largely crystalline HfO₂ with an oxide layer of 50% Ba and 50% Th", "family": "dipole layers between amorphous silica and largely crystalline hafnia", "design": {"dopant": "Ba", "codopant": "Th", "share": 50}, "added_cations_1e14_per_cm2": {"Ba": 3.63, "Th": 3.63}, "method": "Learned potentials made this structure. NEP89 quenched the two films, and PET-MAD relaxed them, and then, with every mass set to 25 u, melted the middle of the stack at 5000 K, held it at 3200 K for 4.5 ps, cooled it to 1400 K in 9 ps and then to 100 K, and relaxed it. r²SCAN at 500 eV (PAW, Γ point, dipole correction) then relaxed it for up to 12 steps, towards 0.12 eV/Å. Atoms tagged 0 stayed where the potentials put them, and those tagged 2 moved as one body. The undoped stacks' and crystalline oxides' values were calculated beforehand in the DFT code, with the same PAW files. A threshold shift is the vacuum step of a blank, which is the same stack with a layer of HfO₂, less this stack's.", "check_against_measurements": "This method missed its check: for six elements, differences between mean shifts were 0.32 V off, where 0.25 was allowed and predicting no change gives 0.44. That supports a large change's direction, and not its size. The other quantities are unchecked. No measured shift was compared for Ba. No measured shift was compared for Th.", "limits": "There is no silicon channel, gate metal or fixed charge, and the layer was put at the interface by hand. The potentials have no explicit long-range electrostatics. PET-MAD's energies favour large dipoles more than r²SCAN's do, so it probably exaggerates differences between layers. The slab's free faces can set its gap. The melt's height is fixed by an assumed volume for each oxide, which the added thickness mostly repeats.", "note": "This is one small glass. Its step scatters from glass to glass by 0.6 to 1.2 V, depending on the layer, so only the mean of many is a prediction. A state's shares are as the DFT code divides it among the atoms, and another division would give other shares.", "zero_of_the_shifts": "The blank only adds HfO₂ to HfO₂, which should shift nothing, yet its vacuum step lies 0.26 ± 0.05 V from that of the stack with no layer, for an unknown cause. So the zero of these shifts is unsure by about that much, and those from the blank were mostly more negative than the measured ones.", "threshold_shift_of_all_cells_V": {"mean": -1.018, "standard_error": 0.074, "cells": 128, "mean_from_the_stack_with_no_layer": -0.753}, "r2SCAN": {"vacuum_step_hafnia_less_silica_eV": 0.794, "slab_gap_eV": 3.339, "highest_filled_state_shares": {"O": 0.9, "Si": 0.0, "Hf": 0.03, "Th": 0.06, "Ba": 0.01}, "lowest_empty_state_shares": {"O": 0.72, "Si": 0.24, "Hf": 0.0, "Th": 0.01, "Ba": 0.03}, "threshold_shift_V": -2.159, "largest_force_left_eV_per_angstrom": 0.077, "dopants": {"Ba": {"effective_coordination_number": 5.76, "oxygen_bond_angstrom": 2.662, "share_of_its_oxygens_on_Si": 0.55, "share_of_its_oxygens_on_Hf": 0.41}, "Th": {"effective_coordination_number": 5.8, "oxygen_bond_angstrom": 2.328, "share_of_its_oxygens_on_Si": 0.29, "share_of_its_oxygens_on_Hf": 0.62}}, "Si_O_Si_bridges": 44, "oxygens_on_one_Si": 8, "O_O_bonds": 0}, "structure_from_the_learned_potentials": {"cell_angstrom": [10.5, 10.5, 30.0], "elements": "O O O O O Si Si O Si Si Si Si O O O O O O Si O O O Si O Si Si O Si Si O O O O O O Si O O O O Si O O O O Si Si Si O O O Si Si Si O O O O O O O Si O O O Si O O Si Si O O Hf O O O Hf Hf O O O O Hf O O Hf O O Hf O Hf O O O Hf O O O O O Hf Hf O O O O O O O Hf O O O O O O O Hf Hf Hf Hf O O O O O Hf O O Hf Hf O O Hf Hf O O Hf Hf O Hf Hf O O O O Th O O Ba O O Th Ba Th O O O O Ba Th O Ba O", "tags": "00011101110100101100001110110011101000110001010010101100001001111000111112211211212111211122221112222112222221121112112221112222221211211211122111111111111111111111", "positions_angstrom": [[0.65, 7.372, 8.866], [7.923, 1.244, 9.095], [8.606, 9.774, 6.082], [3.227, 3.142, 13.646], [2.081, 0.393, 11.903], [6.645, 6.352, 10.158], [7.054, 9.508, 6.524], [6.529, 7.844, 10.902], [8.23, 2.829, 9.446], [7.986, 7.532, 11.63], [3.577, 5.791, 7.457], [2.848, 10.097, 13.137], [9.646, 9.429, 8.389], [1.666, 3.479, 5.53], [9.182, 7.966, 10.62], [0.365, 2.667, 7.628], [1.098, 2.926, 12.011], [3.553, 6.802, 11.481], [6.63, 6.561, 7.26], [2.725, 1.775, 7.151], [2.504, 6.864, 6.858], [7.392, 6.573, 8.704], [2.816, 3.06, 12.126], [10.253, 0.844, 11.052], [7.241, 2.782, 12.255], [6.426, 0.661, 8.832], [5.475, 0.41, 10.106], [10.151, 2.38, 11.488], [10.016, 9.482, 6.821], [9.395, 3.806, 5.757], [9.677, 3.176, 10.15], [7.828, 5.897, 11.244], [4.414, 10.297, 12.556], [0.58, 0.2, 6.638], [6.44, 1.326, 12.293], [1.262, 1.297, 7.641], [8.175, 3.65, 8.07], [7.003, 2.709, 5.831], [7.173, 3.212, 10.658], [5.289, 5.475, 10.116], [0.353, 3.848, 6.481], [1.536, 0.612, 9.07], [5.041, 6.431, 7.548], [3.924, 2.11, 11.356], [3.737, 4.37, 6.711], [3.254, 7.129, 13.132], [5.783, 1.675, 6.14], [3.136, 2.977, 6.146], [8.906, 2.561, 12.546], [4.432, 2.27, 5.413], [10.143, 5.513, 14.383], [7.929, 3.869, 6.484], [3.675, 5.574, 10.398], [1.156, 0.16, 10.606], [6.676, 9.743, 8.097], [6.801, 7.912, 6.355], [5.627, 1.62, 7.774], [6.175, 0.134, 5.698], [4.492, 7.458, 14.208], [0.434, 5.36, 7.098], [0.163, 8.031, 6.405], [10.25, 8.495, 9.564], [0.888, 9.099, 10.532], [8.265, 7.973, 13.107], [2.458, 8.542, 12.96], [0.928, 6.899, 7.311], [2.892, 5.455, 8.888], [7.207, 5.324, 6.373], [5.02, 0.935, 11.558], [4.522, 7.125, 15.893], [2.928, 4.388, 11.191], [2.328, 6.007, 13.725], [0.05, 2.664, 18.985], [1.565, 0.188, 22.574], [10.31, 8.294, 24.584], [6.838, 9.5, 20.041], [7.019, 9.252, 17.852], [3.312, 1.605, 23.058], [1.667, 9.215, 18.679], [10.456, 1.338, 20.895], [6.814, 0.235, 24.529], [1.749, 1.355, 18.838], [10.31, 6.854, 23.061], [5.915, 7.766, 16.452], [5.202, 3.866, 19.206], [8.635, 5.449, 20.422], [5.061, 7.968, 22.771], [3.279, 7.751, 16.714], [1.599, 10.471, 20.416], [8.746, 1.619, 19.045], [5.062, 9.441, 24.159], [8.573, 5.44, 22.575], [3.312, 0.236, 24.53], [8.559, 7.966, 22.773], [3.377, 2.767, 19.364], [3.3, 1.397, 20.936], [7.759, 4.106, 19.206], [6.808, 8.294, 24.587], [5.061, 2.719, 22.767], [6.813, 5.484, 24.53], [5.062, 4.191, 24.158], [1.547, 5.279, 20.449], [10.402, 9.325, 20.601], [10.315, 5.485, 24.534], [3.312, 5.486, 24.532], [3.313, 8.296, 24.585], [8.573, 0.188, 22.575], [1.564, 5.438, 22.575], [10.314, 0.234, 24.532], [10.371, 7.922, 18.961], [1.802, 3.959, 18.878], [8.562, 2.717, 22.772], [6.881, 0.611, 17.556], [3.388, 9.323, 20.594], [6.531, 3.312, 16.874], [1.561, 7.966, 22.774], [4.876, 6.58, 18.87], [3.3, 7.934, 19.028], [3.31, 6.856, 23.06], [6.809, 6.855, 23.061], [1.562, 9.441, 24.16], [4.731, 9.392, 18.381], [6.77, 6.194, 20.945], [3.289, 6.689, 20.904], [5.067, 0.192, 22.574], [10.314, 3.044, 24.582], [8.562, 9.44, 24.16], [6.81, 3.045, 24.583], [1.565, 2.717, 22.77], [1.564, 4.19, 24.159], [8.72, 0.042, 20.352], [3.314, 3.044, 24.584], [8.079, 9.021, 16.092], [4.892, 5.408, 20.531], [6.811, 1.607, 23.059], [10.339, 6.658, 20.848], [10.305, 3.332, 17.205], [8.565, 4.19, 24.159], [5.081, 10.478, 20.364], [6.711, 1.462, 20.795], [6.782, 2.283, 18.771], [10.313, 1.603, 23.058], [5.063, 5.441, 22.573], [4.8, 1.342, 18.849], [3.274, 4.14, 20.874], [0.058, 7.407, 16.994], [3.444, 0.319, 16.89], [3.422, 2.596, 16.942], [10.271, 4.141, 20.377], [8.851, 3.404, 15.297], [5.02, 0.971, 15.503], [6.632, 3.577, 13.481], [9.216, 7.292, 15.321], [1.656, 5.269, 16.506], [4.863, 3.181, 15.286], [4.64, 5.484, 16.058], [8.561, 6.681, 18.82], [2.641, 0.067, 14.636], [8.922, 9.375, 18.634], [0.438, 5.742, 12.104], [6.631, 5.536, 17.686], [7.865, 5.669, 15.948], [6.408, 9.614, 14.281], [1.644, 6.622, 18.943]]}, "structure_after_r2SCAN": {"cell_angstrom": [10.5, 10.5, 30.0], "elements": "O O O O O Si Si O Si Si Si Si O O O O O O Si O O O Si O Si Si O Si Si O O O O O O Si O O O O Si O O O O Si Si Si O O O Si Si Si O O O O O O O Si O O O Si O O Si Si O O Hf O O O Hf Hf O O O O Hf O O Hf O O Hf O Hf O O O Hf O O O O O Hf Hf O O O O O O O Hf O O O O O O O Hf Hf Hf Hf O O O O O Hf O O Hf Hf O O Hf Hf O O Hf Hf O Hf Hf O O O O Th O O Ba O O Th Ba Th O O O O Ba Th O Ba O", "tags": "00011101110100101100001110110011101000110001010010101100001001111000111112211211212111211122221112222112222221121112112221112222221211211211122111111111111111111111", "positions_angstrom": [[0.65, 7.372, 8.866], [7.923, 1.244, 9.095], [8.606, 9.774, 6.082], [3.188, 3.129, 13.567], [2.056, 0.46, 11.859], [6.633, 6.352, 10.153], [7.054, 9.508, 6.524], [6.484, 7.875, 10.795], [8.234, 2.83, 9.427], [7.926, 7.613, 11.569], [3.577, 5.791, 7.457], [2.833, 10.157, 13.077], [9.646, 9.429, 8.389], [1.666, 3.479, 5.53], [9.155, 7.936, 10.55], [0.365, 2.667, 7.628], [1.079, 2.981, 11.91], [3.602, 6.918, 11.306], [6.63, 6.561, 7.26], [2.725, 1.775, 7.151], [2.504, 6.864, 6.858], [7.392, 6.573, 8.704], [2.788, 3.092, 12.061], [10.217, 0.863, 11.019], [7.22, 2.903, 12.156], [6.426, 0.661, 8.832], [5.471, 0.419, 10.09], [10.137, 2.41, 11.436], [10.016, 9.482, 6.821], [9.395, 3.806, 5.757], [9.686, 3.18, 10.08], [7.789, 5.957, 11.274], [4.385, 10.391, 12.502], [0.58, 0.2, 6.638], [6.369, 1.49, 12.221], [1.262, 1.297, 7.641], [8.175, 3.65, 8.07], [7.003, 2.709, 5.831], [7.155, 3.297, 10.558], [5.311, 5.431, 10.076], [0.353, 3.848, 6.481], [1.536, 0.612, 9.07], [5.041, 6.431, 7.548], [3.872, 2.171, 11.211], [3.737, 4.37, 6.711], [3.402, 7.257, 12.976], [5.783, 1.675, 6.14], [3.136, 2.977, 6.146], [8.858, 2.58, 12.449], [4.432, 2.27, 5.413], [10.326, 5.802, 14.017], [7.929, 3.869, 6.484], [3.71, 5.598, 10.363], [1.123, 0.178, 10.599], [6.676, 9.743, 8.097], [6.801, 7.912, 6.355], [5.627, 1.62, 7.774], [6.175, 0.134, 5.698], [4.676, 7.711, 13.934], [0.434, 5.36, 7.098], [0.163, 8.031, 6.405], [10.245, 8.497, 9.56], [0.86, 9.113, 10.537], [8.194, 8.251, 12.962], [2.471, 8.596, 12.842], [0.928, 6.899, 7.311], [2.892, 5.455, 8.888], [7.207, 5.324, 6.373], [4.968, 1.022, 11.5], [4.74, 7.414, 15.623], [2.945, 4.456, 11.182], [2.608, 6.052, 13.58], [0.279, 2.994, 18.645], [1.814, 0.53, 22.189], [10.558, 8.636, 24.199], [7.07, 9.826, 19.681], [7.232, 9.582, 17.534], [3.561, 1.947, 22.672], [1.966, 9.586, 18.276], [10.698, 1.679, 20.51], [7.062, 0.577, 24.144], [1.966, 1.678, 18.477], [10.559, 7.196, 22.675], [6.13, 8.082, 16.147], [5.475, 4.191, 18.863], [8.887, 5.777, 20.058], [5.309, 8.31, 22.385], [3.492, 8.061, 16.403], [1.842, 10.804, 20.064], [8.983, 1.935, 18.661], [5.31, 9.783, 23.774], [8.821, 5.782, 22.189], [3.56, 0.578, 24.145], [8.807, 8.308, 22.387], [3.634, 3.116, 18.992], [3.541, 1.731, 20.554], [8.04, 4.419, 18.822], [7.056, 8.636, 24.202], [5.31, 3.062, 22.382], [7.062, 5.826, 24.144], [5.31, 4.533, 23.772], [1.778, 5.613, 20.089], [10.664, 9.662, 20.216], [10.563, 5.827, 24.149], [3.56, 5.828, 24.147], [3.561, 8.638, 24.2], [8.821, 0.53, 22.189], [1.812, 5.78, 22.19], [10.562, 0.576, 24.147], [10.589, 8.259, 18.599], [2.015, 4.284, 18.55], [8.81, 3.059, 22.387], [7.11, 0.92, 17.156], [3.616, 9.65, 20.254], [6.752, 3.635, 16.525], [1.81, 8.308, 22.388], [5.11, 6.894, 18.498], [3.545, 8.233, 18.706], [3.559, 7.198, 22.674], [7.058, 7.197, 22.675], [1.81, 9.783, 23.774], [4.95, 9.719, 18.05], [7.014, 6.508, 20.533], [3.536, 7.025, 20.531], [5.315, 0.534, 22.189], [10.562, 3.386, 24.196], [8.811, 9.782, 23.774], [7.058, 3.387, 24.198], [1.813, 3.059, 22.385], [1.813, 4.532, 23.774], [8.959, 0.386, 19.983], [3.562, 3.386, 24.198], [8.321, 9.329, 15.778], [5.128, 5.73, 20.166], [7.059, 1.949, 22.673], [10.571, 6.999, 20.471], [10.561, 3.622, 16.84], [8.814, 4.532, 23.774], [5.311, 10.811, 20.015], [6.978, 1.777, 20.42], [7.021, 2.592, 18.393], [10.562, 1.946, 22.672], [5.311, 5.783, 22.188], [5.056, 1.67, 18.509], [3.515, 4.484, 20.501], [0.332, 7.777, 16.642], [3.448, 0.569, 16.696], [3.58, 2.947, 16.744], [10.506, 4.478, 20.027], [9.024, 3.737, 15.016], [4.984, 1.225, 15.246], [6.656, 3.81, 13.304], [9.489, 7.666, 14.984], [1.846, 5.547, 16.218], [4.96, 3.449, 15.093], [4.862, 5.785, 15.79], [8.826, 7.011, 18.441], [2.522, 0.128, 14.544], [9.148, 9.713, 18.284], [0.646, 5.909, 11.861], [6.905, 5.861, 17.359], [8.148, 6.06, 15.628], [6.532, 9.97, 14.18], [1.874, 6.97, 18.595]]}, "run_times": ["melt and quench of 2 cells with the learned potential PET-MAD, 64 runs (164 atoms): 2,105 to 6,146 s each on 4 vCPUs (AMD EPYC, Intel Xeon).", "r²SCAN relaxation, 128 runs (164 atoms): 163 to 2,644 s each on 16 vCPUs (AMD EPYC, Intel Xeon).", "HSE06 single point, 4 runs (164 atoms): 470 to 730 s each on 16 vCPUs (AMD EPYC, Intel Xeon)."]}